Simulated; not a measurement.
{"formula": "Ca2Pd2Ga", "space_group": "C2/c", "property": "relaxed structure and formation energy", "method": {"name": "r²SCAN", "program": "dft", "known_error": "On alloys and other crystals with few anions or none in our tests, it missed measured formation enthalpies by 0.05 eV per atom and volumes by 1.5% on average."}, "notes": ["A learned potential took the relaxation's first steps, and DFT finished it. No distortion of lower symmetry was looked for, except any that an order of spins or orbitals brings, so the crystal may be unstable against one.", "The hull is built from a list of measured and predicted phases of these elements, in the same method. Most of those were relaxed by a learned potential and then loosely by DFT, which in a few left the potential's cell as it was.", "In our tests the cohesive energies of 22 transition metals missed by 0.4 eV per atom on average, and a compound carries its elements' errors in proportion.", "The states at the Fermi level are averaged over about 0.1 eV.", "Our list of phases has no other structure of this formula, so none was compared."], "structure": {"cell": {"a": 9.876, "b": 5.683, "c": 7.803, "beta": 103.09}, "sites": [["Ca", "8f", 0.1499, 0.136, 0.1497], ["Pd", "8f", 0.1278, 0.3679, 0.5026], ["Ga", "4e", 0, 0.6336, 0.25]], "relaxed_in": "r²SCAN", "before_relaxation": {"source": "a calculated one from the Materials Project", "space_group": "C2/c", "cell": {"a": 9.896, "b": 5.706, "c": 7.784, "beta": 102.92}, "sites": [["Ca", "8f", 0.15, 0.1348, 0.1497], ["Pd", "8f", 0.1277, 0.3681, 0.5025], ["Ga", "4e", 0, 0.6332, 0.25]]}}, "values": {"formation_energy_eV_per_atom": -0.8, "energy_above_hull_meV_per_atom": 0, "cohesive_energy_eV_per_atom": 3.84, "band_gap_eV": 0.0, "states_at_fermi_level_per_eV_per_atom": 0.23, "unenhanced_sommerfeld_coefficient_mJ_per_K2_per_mol_of_atoms": 0.55, "density_g_per_cm3": 5.65, "volume_Å3_per_atom": 21.33, "magnetic_order": "none", "dimensions_of_bonding": 3, "is_polar": false, "nearest_neighbours_Å": {"Pd–Ga": 2.53, "Ca–Pd": 3.03}, "neighbours": {"Ca": "6 Pd at 3.03 to 3.12 Å, 4 Ga (2 at 3.37, 1 at 3.39 and 1 at 3.40 Å) and 5 Ca at 3.61 to 3.67 Å", "Pd": "2 Ga at 2.53 and 2.58 Å, 2 Pd at 2.77 and 2.93 Å and 6 Ca at 3.03 to 3.12 Å", "Ga": "4 Pd (2 at 2.53 and 2 at 2.58 Å) and 8 Ca (4 at 3.37, 2 at 3.39 and 2 at 3.40 Å) [distorted icosahedron]"}, "lowest_mixture_of_other_formulas": [{"formula": "Ca4Pd4Ga3", "space_group": "C2/c", "share_of_atoms": 0.6, "formation_energy_eV_per_atom": -0.79, "structure_is_by_analogy": true}, {"formula": "Ca2Pd3Ga", "space_group": "R-3m", "share_of_atoms": 0.218, "formation_energy_eV_per_atom": -0.809, "structure_is_from": "Alexandria"}, {"formula": "Ca3Pd2", "space_group": "R-3", "share_of_atoms": 0.182, "formation_energy_eV_per_atom": -0.621, "structure_is_from": "the Materials Project"}], "energy_above_that_mixture_meV_per_atom": -36}, "notes_on_the_results": {"notes": ["The formation energy is relative to fcc Ca, fcc Pd (ferromagnetic in r²SCAN, unlike the real metal; the moments lower it by about 10 meV per atom) and α-Ga.", "The relaxed crystal is itself among the listed phases, one from the Materials Project, and the Materials Project or the COD lists a sample in its space group.", "No lower state came from starting with parallel spins.", "Its electrons could fill whole bands, but these overlap the next by at least 0.81 eV."]}, "run_times": {"relaxation_and_ground_state": ["r²SCAN single point, 2 runs (10 atoms): 10 s (144 k-points, light settings) and 24 s (48 k-points, spin-polarised) on 4 vCPUs (AMD EPYC).", "r²SCAN single point, 3 runs (10 atoms): from 11 s to 19 s (both of those: 144 k-points, spin-polarised, light settings) on 16 vCPUs, summing to 41 s.", "r²SCAN relaxation (10 atoms, 192 k-points, 6 steps): 22 s on 16 vCPUs (AMD EPYC).", "r²SCAN single point with band energies (10 atoms, 200 k-points, bands at 297 k-points): 14 s on 16 vCPUs (AMD EPYC).", "Together these used 23 vCPU-minutes."]}}